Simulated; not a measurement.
{"property": "capture of carriers at a defect's level", "host": "zinc-blende GaP", "formula": "GaP", "space_group": "F-43m", "defect": "Pd on a site of Ga", "symbol": "Pd_Ga", "level": "(-1/-2)", "series": ["Capture at the levels of Pd_Ga in zinc-blende GaP", "Capture at the (-1/-2) level of Pd_Ga in zinc-blende GaP, alone and with a neighbouring defect", "Capture at the (-1/-2) level of defects on a site of Ga in zinc-blende GaP", "Capture at the (-1/-2) level of Pd on a cation's site, in several hosts"], "method": "Every value is calculated by DFT, and not measured, in our plane-wave PAW DFT code. Each is under its method's name: the screened hybrid HSE06; DD-r²SCAN, which is r²SCAN with a share of 1/ε∞ = 0.107 of unscreened exact exchange; the middle-range hybrid HISS; or plain r²SCAN, whose gap is too narrow. The cell has 216 sites, on r²SCAN's lattice, with one mean-value k-point and smooth cutoffs centred on 360 eV (HSE06 and HISS) and 390 eV (DD-r²SCAN and r²SCAN). Each charge's start came from a search of many sites, shapes and spins in r²SCAN and HSE06. HSE06 relaxed those starts. To find two states that a downhill path joins, one charge's structure is then given the other charge and relaxed. Each method relaxed both states at those spins, and followed each along the line through the minima, with closed shells kept unpolarised. Lower electronic states were searched for at both minima's structures, and not at the other points. The points take a looser SCF tolerance than the default, which moved a test's energy by under 0.2 meV. Where the carrier leaves its orbital on the defect, the difference of the two curves is extended as a straight line. Levels have Kumagai and Oba's correction (Phys. Rev. B 89, 195205), and count from that method's own band edges. The ions beyond the cell are added, as a second vibration that a point charge displaces, to the relaxation energies, Huang–Rhys factors, light, barriers and cross-sections. Cross-sections follow Alkauskas, Yan and Van de Walle (Phys. Rev. B 90, 075202), on each method's anharmonic curves. All take HSE06's electron–phonon coupling with the bands within 26 meV of the edge, uncorrected for the cell's charge, and a point charge's Sommerfeld factor at HSE06's harmonic mean mass. That analysis is by our own code. There is no spin–orbit coupling, dispersion term, vibrational entropy or narrowing of the gap by vibrations.", "lab_check": {"result": "This kind missed most of the marks that were set before it was compared with measurements. Only its levels passed. The figures are HSE06's, mostly for Si, Ge and GaN, and no gate oxide or silicon nitride was checked.", "levels": "Passed in HSE06 and DD-r²SCAN, and missed in the other two. 55 of 57 were found, and missed by 0.13 eV on average (10% of the gap), and by up to 0.67. DD-r²SCAN's missed by 0.13, HISS's by 0.18 and r²SCAN's by 0.28. Differences within a host missed by 0.14 eV, which is 90% of their mean size, though those over 0.2 eV had the right sign in 93% of pairs. The only three in oxides (Ga₂O₃ and ZnO) were all about 0.4 eV too shallow (34 to 71% of their depth). HSE06's gaps of GaN and AlN are 8% too narrow, and the other hybrids' 5 to 16% too wide. Oxides' gaps may be further off.", "relaxation_energies": "Missed. 20 were too large by 0.17 eV on average (53% of the measured mean), as an offset and not a factor, and the other hybrids' were larger still. In GaN about 0.07 eV of that comes from how the measured ones are defined. Changes within a host were good to 28%, and those over 0.1 eV had the right sign in 96% of pairs. Ten phonon energies were 37% too low, largely as they leave out the ions beyond the cell.", "light": "Missed. All 16 energies were too low, by 0.45 eV on average (17%; DD-r²SCAN's missed by 12% and HISS's by 11%) and by up to 1.3 in ZnO, though changes over 0.2 eV within a host all had the right sign. Ten widths in GaN were within 11% on average, but their order was unreliable.", "cross_sections": "Missed badly. 30 of 44 got a value. The 16 that release under three times their relaxation energy were off by a median factor of 10, and by up to 10⁵. The other 14 were off by a median factor of about 6,000, and by up to 10¹⁰ or more, nearly all too low, as were all 7 at attractive centres.", "barriers": "Missed. The cross-sections' own had a value for only 11, which missed by 0.02 eV on average, or as much as their size. Of the 16 classical barriers on the curves, 8 were under 0.1 eV, and the rest were 0.12 to 2.3 eV. So a high barrier or a small cross-section here doesn't show that the real capture is slow."}, "known_error": "A random sample, of 69 levels of 25 defects, was repeated in HSE06 in a cell about twice as large, at one k-point. In gaps over 2 eV the levels moved by 0.3% of the gap on average, the relaxation energies by 1.5% of their mean and the barriers by 5% of theirs. In narrower gaps those were 1.3%, 7% and 27%, the last mostly in a few cases. Cross-sections typically moved under twofold, but at worst by over 10⁵ (in Ge). By the later, fuller set of those repeats, about one in nine distances between the minima, and one in seven Huang–Rhys factors, moved by 10% or more. Searching 26 crossings in all coordinates changed their barriers by about 20% of their mean, and lowered 5 by over 0.1 eV. In a small cell, VASP's HSE06 repeated 172 sums of the two relaxation energies to 0.3% of their mean in the wider gaps, and to 0.5% in the narrower. In one more it ended in another electronic state, and was 55% higher. A barrier that rests on an extended curve is rough. Searching 47 defects again, with three times the random moves, found a state that was over 0.1 eV lower at 5 of their 154 stable charges (3%), all in oxides.", "definitions": "Q is the mass-weighted distance along the straight line from the higher charge's minimum (x = 0) to the lower's (x = 1). A charge's relaxation energy is its energy at the other's structure above its own minimum. Its phonon energy is from the cell's curvature along Q about that minimum, and its Huang–Rhys factor counts the phonons in its relaxation. A barrier on the curves is the least classical energy at which the two states meet, with the carrier at its band's edge. Tunnelling or a crossing off the line can make a real activation energy far lower, and a repulsive centre's field adds to it. Marcus's is (released − λ)²/4λ, for the mean relaxation energy λ, where the two are within twofold. A capture is inverted if it releases more than the final charge's relaxation energy. Light's energies are vertical ones, between the level and that band's edge. They're given where they lie in the gap and both charges keep the carrier on the defect, and don't show that it glows. A width is at half height, for a Gaussian. It takes one vibration along the line for all those in the cell, and so is narrower than they would give wherever soft and stiff ones both take part. A cross-section is for direct capture by many phonons alone, into one final structure, and is the coefficient over √(3kT/m), with the density-of-states mass. It leaves out capture through excited or hydrogen-like states, other vibrations, Auger capture and light, so a real one can be far larger. The carrier is taken to be in its band, though many oxides trap holes by themselves. A host's atom between the sites, with an empty site beside it, has sometimes just swung aside by about 1 Å, with its bonds whole. A small v is a vacancy.", "notes_with_values_in_HSE06_unless_they_name_another_method": ["Some of these results are doubtful; see the notes after them."], "band_gap_eV": {"HSE06": 2.26, "DD-r²SCAN": 2.35, "HISS": 2.54, "r²SCAN": 1.85}, "level_above_valence_band_eV": {"HSE06": 1.42, "DD-r²SCAN": 1.47, "HISS": 1.62, "r²SCAN": 1.2}, "distance_between_the_minima_u½Å": {"HSE06": 2.37, "DD-r²SCAN": 2.25, "HISS": 2.23, "r²SCAN": 2.18}, "longest_move_of_an_atom_Å": {"HSE06": 0.1, "DD-r²SCAN": 0.1, "HISS": 0.1, "r²SCAN": 0.09}, "part_of_each_relaxation_energy_from_ions_beyond_the_cell_eV": 0.02, "states": [{"charge": -1, "net_spin_μB": 2, "structure_in_HSE06": "One Pd lies on a 4-fold site of Ga, with 4 P at 2.35 to 2.37 Å.", "relaxation_energy_eV": {"HSE06": 0.18, "DD-r²SCAN": 0.18, "HISS": 0.19, "r²SCAN": 0.16}, "phonon_energy_meV": {"HSE06": 15, "DD-r²SCAN": 16, "HISS": 17, "r²SCAN": 16}, "Huang_Rhys_factor": {"HSE06": 11.0, "DD-r²SCAN": 10.0, "HISS": 10.0, "r²SCAN": 9.4}}, {"charge": -2, "net_spin_μB": 1, "structure_in_HSE06": "One Pd lies on a 4-fold site of Ga, with 4 P at 2.33 to 2.36 Å.", "relaxation_energy_eV": {"HSE06": 0.17, "DD-r²SCAN": 0.17, "HISS": 0.18, "r²SCAN": 0.15}, "phonon_energy_meV": {"HSE06": 15, "DD-r²SCAN": 16, "HISS": 16, "r²SCAN": 15}, "Huang_Rhys_factor": {"HSE06": 10.0, "DD-r²SCAN": 9.7, "HISS": 9.9, "r²SCAN": 9.0}}], "electron_capture": {"reaction": "Pd_Ga(-1) + e⁻ → Pd_Ga(-2)", "centre": "repulsive", "energy_released_eV": {"HSE06": 0.84, "DD-r²SCAN": 0.88, "HISS": 0.92, "r²SCAN": 0.65}, "barrier_rests_on_an_extended_curve_in": "HSE06, DD-r²SCAN, HISS and r²SCAN", "Marcus's_barrier_eV": {"HSE06": 0.61, "DD-r²SCAN": 0.72, "HISS": 0.75, "r²SCAN": 0.38}, "emitted_light_eV": {"HSE06": 0.67, "DD-r²SCAN": 0.71, "HISS": 0.75, "r²SCAN": 0.49}, "its_width_at_0_K_eV": {"HSE06": 0.13, "DD-r²SCAN": 0.13, "HISS": 0.14, "r²SCAN": 0.13}, "absorbed_light_that_frees_the_carrier_eV": {"HSE06": 1.02, "DD-r²SCAN": 1.06, "HISS": 1.11, "r²SCAN": 0.81}, "doubts_on_the_cross_section": "In HSE06 the capture releases over three times its relaxation energy, where one vibration gives far too little, and other routes usually take over. The coupling is that of one of several orbitals of nearly the same energy, so the carrier's own may differ.", "direct_multiphonon_cross_section_at_300_K_cm²": {"HSE06": "under 1e-24", "DD-r²SCAN": "under 1e-24", "HISS": "under 1e-24", "r²SCAN": 1.1e-22}, "in_HSE06": {"coupling_eV_per_u½Å": 0.0018, "coupling_taken_at": "Pd_Ga(-2)", "Sommerfeld_factor_at_300_K": 0.027}}, "hole_capture": {"reaction": "Pd_Ga(-2) + h⁺ → Pd_Ga(-1)", "centre": "attractive", "energy_released_eV": {"HSE06": 1.42, "DD-r²SCAN": 1.47, "HISS": 1.62, "r²SCAN": 1.2}, "barrier_rests_on_an_extended_curve_in": "HSE06, DD-r²SCAN, HISS and r²SCAN", "barrier_on_the_curves_eV": {"HISS": "over 2.5"}, "Marcus's_barrier_eV": {"HSE06": 2.16, "DD-r²SCAN": 2.45, "HISS": "over 2.5", "r²SCAN": 1.72}, "emitted_light_eV": {"HSE06": 1.23, "DD-r²SCAN": 1.3, "HISS": 1.43, "r²SCAN": 1.04}, "its_width_at_0_K_eV": {"HSE06": 0.14, "DD-r²SCAN": 0.14, "HISS": 0.15, "r²SCAN": 0.14}, "absorbed_light_that_frees_the_carrier_eV": {"HSE06": 1.59, "DD-r²SCAN": 1.64, "HISS": 1.8, "r²SCAN": 1.35}, "doubts_on_the_cross_section": "In HSE06 the capture releases over three times its relaxation energy, where one vibration gives far too little, and other routes usually take over. The coupling is that of one of several orbitals of nearly the same energy, so the carrier's own may differ. An attractive centre often captures much faster through its hydrogen-like states.", "direct_multiphonon_cross_section_at_300_K_cm²": {"HSE06": "under 1e-24", "DD-r²SCAN": "under 1e-24", "HISS": "under 1e-24", "r²SCAN": "under 1e-24"}, "in_HSE06": {"coupling_eV_per_u½Å": 0.011, "coupling_taken_at": "Pd_Ga(-1)", "Sommerfeld_factor_at_300_K": 14.0}}, "agreement_between_methods": {"the_level_lies": {"in the gap's upper half": "HSE06, DD-r²SCAN, HISS and r²SCAN"}, "the_lower_barrier_on_the_curves_is": {"the electron's": "HSE06, DD-r²SCAN, HISS and r²SCAN"}, "the_electron's_capture_is": {"inverted": "HSE06, DD-r²SCAN, HISS and r²SCAN"}, "the_hole's_capture_is": {"inverted": "HSE06, DD-r²SCAN, HISS and r²SCAN"}, "range_of_λ_among_the_hybrids_as_percent_of_its_mean": 6}, "atoms_in_HSE06": {"orbital_that_takes_the_carrier": "By Löwdin's projections at x = 0.5 and one k-point, which can make like atoms differ, it has 31% on Pd1 (mostly d), 20% on P3 (mostly p) and 19% on P1 (mostly p), and 5% on the half of the atoms that is furthest from the defect.", "bonds_and_near_distances_that_change_most_Å_from_-1_to_-2": ["Ga4–P3 2.353 → 2.300", "Ga1–P1 2.353 → 2.300", "Ga5–P3 2.327 → 2.304", "Ga2–P1 2.353 → 2.330", "Ga3–P3 2.353 → 2.330", "P2–Pd1 2.347 → 2.325"], "columns": "atom | place at x = 0, in Å from the defect's middle | move to x = 1, in Å | moments at x = 0 and 1, in μB | Bader charges likewise", "nearest_atoms": ["Pd1 | 0.00 0.00 0.00 | 0.10 0.00 0.01 | 0.72 0.42 | -0.06 -0.15", "P1 | 1.41 -1.41 -1.23 | -0.04 -0.06 -0.07 | 0.21 0.05 | -0.73 -0.81", "P2 | -1.24 -1.41 1.42 | 0.02 0.06 -0.05 | 0.22 0.17 | -0.73 -0.70", "P3 | 1.41 1.24 1.41 | -0.03 0.06 0.07 | 0.22 0.05 | -0.73 -0.81", "P4 | -1.37 1.38 -1.36 | 0.02 -0.07 0.06 | 0.04 0.02 | -0.88 -0.83", "Ga1 | 0.07 -2.74 -2.63 | 0.02 -0.04 -0.05 | 0.03 0.00 | 0.96 0.96", "Ga2 | 2.74 -0.06 -2.63 | -0.02 -0.04 0.01 | 0.03 0.02 | 0.96 0.95", "Ga3 | 2.74 2.64 0.07 | -0.02 -0.01 0.05 | 0.03 0.02 | 0.96 0.95", "Ga4 | 0.07 2.64 2.75 | 0.03 0.05 0.05 | 0.03 0.00 | 0.96 0.96", "Ga5 | 2.78 -0.04 2.78 | -0.02 0.04 0.00 | 0.01 0.00 | 0.96 0.95"]}, "curves_in_HSE06": {"columns": "x | Q in u½Å | the cell's energy in eV above its own minimum, of Pd_Ga(-1) | of Pd_Ga(-2). Brackets mark a point that the curve leaves out, as one charge's electrons are changing their state there or before it, and a dash one that wasn't obtained.", "points": ["-4.14 | -9.83 | 2.585 | –", "-3.01 | -7.16 | 1.394 | –", "-1.96 | -4.65 | 0.596 | –", "-0.94 | -2.22 | 0.137 | (0.359)", "0.00 | 0.00 | 0.000 | 0.148", "0.25 | 0.59 | 0.010 | 0.084", "0.50 | 1.19 | 0.040 | 0.038", "0.75 | 1.78 | 0.090 | 0.009", "1.00 | 2.37 | 0.161 | 0.000", "1.96 | 4.65 | (0.357) | 0.146", "2.94 | 6.98 | – | 0.609", "3.92 | 9.30 | – | 1.406", "4.94 | 11.73 | – | 2.604"]}, "host_crystal": {"primitive_cell_Å": ["2.7260 -2.7260 0.0000", "-2.7260 0.0000 -2.7260", "2.7260 2.7260 0.0000"], "supercell_matrix": [[-3, -6, -3], [-3, 0, 3], [-3, 0, -3]], "nearest_image_Å": 16.4, "means_over_directions_in_r²SCAN": {"optical_permittivity": 9.38, "static_permittivity": 11.4, "mean_longitudinal_optical_phonon_meV": 49}, "masses_of_one_band_and_valley_in_HSE06": {"electron": {"density_of_states": 0.38, "harmonic_mean": 0.3}, "hole": {"density_of_states": 0.66, "harmonic_mean": 0.23}}}, "notes_on_the_results": {"notes_with_values_in_HSE06_unless_they_name_another_method": ["In the search for starts Pd_Ga(-1) had another spin within 0.1 eV, so its spin is undecided.", "In this host bonds that should be equal can come out slightly unequal. "]}, "run_times": ["HSE06 relaxation and search for lower electronic states in our DFT code, 3 runs (216 atoms): 37 to 57 s each on one H100.", "HSE06 in our DFT code: both charges' relaxations, the points of both curves, and the searches for lower electronic states (216 atoms): 467 s on one H100.", "HSE06 relaxation of the perfect supercell, and band edges in the primitive cell, in our DFT code (216 atoms): 11 s on one H200.", "HSE06 electron–phonon couplings with the band edges in our DFT code (216 atoms): 441 s on one H100.", "DD-r²SCAN in our DFT code: both charges' relaxations, the points of both curves, and the searches for lower electronic states (216 atoms): 525 s on one H100.", "DD-r²SCAN relaxation of the perfect supercell, and band edges in the primitive cell, in our DFT code (216 atoms): 14 s on one H100.", "HISS in our DFT code: both charges' relaxations, the points of both curves, and the searches for lower electronic states (216 atoms): 530 s on one H100.", "HISS relaxation of the perfect supercell, and band edges in the primitive cell, in our DFT code (216 atoms): 25 s on one H200.", "r²SCAN in our DFT code: both charges' relaxations, the points of both curves, and the searches for lower electronic states (216 atoms): 2,837 s on 32 vCPUs (AMD EPYC 9755).", "r²SCAN relaxation of the perfect supercell, and band edges in the primitive cell, in our DFT code (216 atoms): 40 s on 32 vCPUs (AMD EPYC 9755)."]}